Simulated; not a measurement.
{"formula": "Mg3HfTi2N6", "space_group": "C2/m", "property": "band gap", "method": {"name": "HSE06, without phonons or spin–orbit coupling, but for the values that name the coupling", "program": "dft", "known_error": "In our tests on 150 semiconductors to which it gave 1 to 4 eV, HSE06 missed the measured gap by 0.3 eV on average, and was up to about 1 eV too narrow in ionic ones."}, "notes": ["The change that spin–orbit coupling makes to the gap is from HSE06 made self-consistent with it.", "Coordinates of k are in the reciprocal axes of the conventional cell."], "structure": {"cell": {"a": 5.317, "b": 9.214, "c": 5.332, "beta": 109.37}, "sites": [["Mg", "2a", 0, 0, 0], ["Mg", "4g", 0, 0.3308, 0], ["Hf", "2d", 0, 0.5, 0.5], ["Ti", "4h", 0, 0.1667, 0.5], ["N", "4i", 0.2351, 0, 0.7334], ["N", "8j", 0.2484, 0.3287, 0.7314]], "relaxed_in": "r²SCAN", "starting_structure": "a calculated one from the Alexandria database"}, "values": {"band_gap_eV": 1.51, "gap_type": "indirect", "valence_top_at": "Γ", "conduction_bottom_at": "zone-boundary point k = (0, 1, 0)", "least_direct_gap_eV": 2.41, "least_direct_gap_at": "zone-boundary point k = (0.5, 0.5, −0.5)", "band_gap_with_spin_orbit_eV": 1.49, "least_direct_gap_with_spin_orbit_eV": 2.4}, "ground_state": {"method": "r²SCAN", "program": "dft", "energy_above_hull_meV_per_atom": 21, "band_gap_eV": 0.86, "band_gap_with_spin_orbit_eV": 0.84, "magnetic_order": "none"}, "run_times": {"this_property": ["HSE06 single point with band energies (12 atoms, 5×5×5 k-mesh, bands at 4 k-points): 25 s on 16 vCPUs (AMD EPYC).", "HSE06 single point (12 atoms, 36 k-points): 9 s on 16 vCPUs (AMD EPYC).", "HSE06+SOC single point (12 atoms, 36 k-points): 40 s on 16 vCPUs (AMD EPYC).", "Together these used 20 vCPU-minutes."]}}